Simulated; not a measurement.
{"formula": "Sc5GeSe5", "space_group": "C2/m", "property": "orbital make-up of the electronic states", "method": {"name": "r²SCAN, with Löwdin's projections of the states", "program": "our DFT code", "known_error": "In our tests on 61 crystals, our DFT code and VASP agreed within 0.05 eV on a centre and 1 point on a share nine times in ten, but another choice of orbitals often changes a share by 10 to 60% of itself, and typically moves a centre by 0.1 eV, or by 0.3 for an early metal's d and 0.7 for a metal's p."}, "notes": ["Our DFT code projects the states on free atoms' orbitals, made orthogonal by Löwdin's method, and our own script averages over energy, so counts and shares are approximate.", "A shell's centre is the mean energy of the middle 80% of its filled states, over all its element's atoms, and its marks are the means around their 10% and 90% points. Its count includes its share of the bonds, so a formally empty shell has one too.", "Energies are from the Fermi level, and states are counted down to −17 eV. A shell may have gaps between its marks, so its centre is a mean and needn't be a level. Weight in a distant band can pull a mark far out, and the centre too.", "Densities of states are of both spins, and are converged to about 5%, except beside narrow peaks and in dips. Those at the Fermi level are averaged over about 0.1 eV, so beside a steep edge they take in its tail.", "The rest of the states lies in shells that aren't named, such as most elements' outer s, or in no orbital, as between the atoms. Most metals' empty p shells aren't projected on, so their neighbours' counts and shares take in part of that weight.", "The d shell of Sc is wide enough to take in part of the neighbours' states, so its weight in the filled states and at the Fermi level can be too high.", "These states are calculated without spin–orbit coupling, which would split Se 4p."], "values": {"filled_shells": {"Sc 3d": {"electrons_per_atom": 1.8, "centre_eV": -3.33, "lower_mark_eV": null, "upper_mark_eV": -0.9}, "Ge 4s": {"electrons_per_atom": 1.4, "centre_eV": -8.85, "lower_mark_eV": -9.0, "upper_mark_eV": -7.1}, "Ge 4p": {"electrons_per_atom": 3.4, "centre_eV": -2.21, "lower_mark_eV": -4.8, "upper_mark_eV": -1.4}, "Se 4p": {"electrons_per_atom": 4.8, "centre_eV": -4.09, "lower_mark_eV": -5.5, "upper_mark_eV": -2.5}}, "states_at_the_fermi_level_per_eV_per_atom": 0.23, "mean_states_per_eV_per_atom_in_ranges_from_the_fermi_level": {"−1.5 to 0 eV": 0.13, "−0.3 to 0 eV": 0.2, "0 to 0.3 eV": 0.3, "0 to 1.5 eV": 0.71}, "shares_at_the_fermi_level_percent": {"Sc 3d": 86, "Se 4p": 7, "Ge 4p": 3, "the rest": 5}, "states_at_the_fermi_level_per_eV_per_atom_of_its_element": {"Sc 3d": 0.43, "Ge 4s": 0.001, "Ge 4p": 0.07, "Se 4p": 0.034}}, "structure": {"cell": {"a": 12.214, "b": 5.449, "c": 7.696, "beta": 108.43}, "sites": [["Sc", "2a", 0, 0, 0], ["Sc", "4i", 0.3383, 0, 0.6698], ["Sc", "4i", 0.3407, 0, 0.1707], ["Ge", "2b", 0, 0.5, 0], ["Se", "2d", 0, 0.5, 0.5], ["Se", "4i", 0.1699, 0, 0.3341], ["Se", "4i", 0.1697, 0, 0.8365]], "relaxed_in": "r²SCAN", "starting_structure": "a calculated one from the Alexandria database"}, "ground_state": {"method": "r²SCAN", "program": "our DFT code", "energy_above_hull_meV_per_atom": 0, "magnetic_order": "none"}, "notes_on_the_results": {"notes": ["Part of Sc 3d lies far down, among the s bands, which pull its lower mark down to −8.4 eV, so that isn't given as a value.", "Within 1.5 eV of the Fermi level the density of states, per eV and atom and averaged over about 0.1 eV, is highest (1.56) at +1.45 eV. Within 1.5 eV of the Fermi level it is lowest (0.012) at −0.75 eV."]}, "run_times": {"this_property": ["Our DFT code, r²SCAN single point with density of states (11 atoms, 245 k-points, 1,521-point k-mesh for the density of states): 40 s on 16 vCPUs (AMD EPYC)."]}}